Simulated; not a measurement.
{"formula": "NdPdBi", "space_group": "F-43m", "property": "band gap", "method": {"name": "HSE06, without phonons or spin–orbit coupling", "program": "our DFT code", "known_error": "We have no test on a narrow gap among heavy atoms with 4f electrons in the core, and in our tests on 56 compounds of Tl, Pb or Bi, HSE06 without spin–orbit coupling missed the measured gap by 0.5 eV on average, and was usually too wide."}, "notes": ["Spin–orbit coupling, which is left out, may narrow or close this gap.", "In our tests on 266 insulators with bismuth, it took 0.45 eV off the gap in the median, and up to 1.7.", "Real 4f levels can lie within the gap, and absorb light below it.", "The gap with spin–orbit coupling isn't calculated, since our PAW files with 4f electrons in the core are only scalar-relativistic.", "The remaining notes are on the crystal's structure and ground state.", "Nd is calculated as trivalent, with its 4f electrons held in the core, so their moment and levels are left out. Its PAW file is pslibrary's, regenerated with an added f projector that was set by agreement with VASP."], "caution": "The crystal's structure or ground state is in some doubt; see the notes after the results.", "structure": {"cell": {"a": 6.785}, "sites": [["Nd", "4a", 0, 0, 0], ["Pd", "4c", 0.25, 0.25, 0.25], ["Bi", "4b", 0.5, 0.5, 0.5]], "relaxed_in": "r²SCAN+rVV10", "starting_structure": "a calculated one from the Materials Project"}, "values": {"band_gap_eV": 0.34, "gap_type": "indirect", "valence_top_at": "Γ", "conduction_bottom_at": "X", "least_direct_gap_eV": 0.77, "least_direct_gap_at": "Γ", "band_gap_with_spin_orbit_eV": null}, "ground_state": {"method": "r²SCAN+rVV10", "program": "our DFT code", "energy_above_hull_meV_per_atom": 0, "band_gap_eV": 0.23, "magnetic_order_without_4f_moments": "none"}, "notes_on_the_results": {"notes": ["The remaining notes are on the crystal's structure and ground state.", "Learned potentials relaxed some other structures of this formula and put them higher, and DFT didn't calculate them, so one may still be lower.", "A further run in VASP shows that spin–orbit coupling may open, close or invert a gap in the ground state."]}, "run_times": {"this_property": ["Our DFT code, HSE06 single point (3 atoms, 6×6×6 k-mesh): 15 s on 16 vCPUs (AMD EPYC).", "Our DFT code, HSE06 single point with band energies (3 atoms, 6×6×6 k-mesh, bands at 2 k-points): 22 s on 16 vCPUs (AMD EPYC).", "Together these used 9.9 vCPU-minutes."]}}